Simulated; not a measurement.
{"material": "amorphous SiO₂/largely crystalline HfO₂ with an oxide layer of 50% Mg and 50% Th", "family": "dipole layers between amorphous silica and largely crystalline hafnia", "design": {"dopant": "Th", "codopant": "Mg", "share": 50}, "added_cations_1e14_per_cm2": {"Mg": 3.63, "Th": 3.63}, "method": "Learned potentials made this structure. NEP89 quenched the two films, and PET-MAD relaxed them, and then, with every mass set to 25 u, melted the middle of the stack at 5000 K, held it at 3200 K for 4.5 ps, cooled it to 1400 K in 9 ps and then to 100 K, and relaxed it. r²SCAN at 500 eV (PAW, Γ point, dipole correction) then relaxed it for up to 12 steps, towards 0.12 eV/Å. Atoms tagged 0 stayed where the potentials put them, and those tagged 2 moved as one body. The undoped stacks' and crystalline oxides' values were calculated beforehand in the DFT code, with the same PAW files. A threshold shift is the vacuum step of a blank, which is the same stack with a layer of HfO₂, less this stack's.", "check_against_measurements": "This method missed its check: for six elements, differences between mean shifts were 0.32 V off, where 0.25 was allowed and predicting no change gives 0.44. That supports a large change's direction, and not its size. The other quantities are unchecked. No measured shift was compared for Th.", "limits": "There is no silicon channel, gate metal or fixed charge, and the layer was put at the interface by hand. The potentials have no explicit long-range electrostatics. PET-MAD's energies favour large dipoles more than r²SCAN's do, so it probably exaggerates differences between layers. The slab's free faces can set its gap. The melt's height is fixed by an assumed volume for each oxide, which the added thickness mostly repeats.", "note": "This is one small glass. Its step scatters from glass to glass by 0.6 to 1.2 V, depending on the layer, so only the mean of many is a prediction. A state's shares are as the DFT code divides it among the atoms, and another division would give other shares.", "zero_of_the_shifts": "The blank only adds HfO₂ to HfO₂, which should shift nothing, yet its vacuum step lies 0.26 ± 0.05 V from that of the stack with no layer, for an unknown cause. So the zero of these shifts is unsure by about that much, and those from the blank were mostly more negative than the measured ones.", "threshold_shift_of_all_cells_V": {"mean": -0.279, "standard_error": 0.066, "cells": 128, "mean_from_the_stack_with_no_layer": -0.014}, "r2SCAN": {"vacuum_step_hafnia_less_silica_eV": -1.517, "slab_gap_eV": 3.631, "highest_filled_state_shares": {"O": 0.94, "Si": 0.05, "Hf": 0.0, "Th": 0.0, "Mg": 0.01}, "lowest_empty_state_shares": {"O": 0.47, "Si": 0.0, "Hf": 0.23, "Th": 0.29, "Mg": 0.01}, "threshold_shift_V": -0.11, "largest_force_left_eV_per_angstrom": 0.139, "dopants": {"Mg": {"effective_coordination_number": 4.58, "oxygen_bond_angstrom": 2.041, "share_of_its_oxygens_on_Si": 0.4, "share_of_its_oxygens_on_Hf": 0.67}, "Th": {"effective_coordination_number": 5.61, "oxygen_bond_angstrom": 2.344, "share_of_its_oxygens_on_Si": 0.53, "share_of_its_oxygens_on_Hf": 0.53}}, "Si_O_Si_bridges": 42, "oxygens_on_one_Si": 12, "O_O_bonds": 0}, "structure_from_the_learned_potentials": {"cell_angstrom": [10.5, 10.5, 29.0], "elements": "O O O Si O Si Si Si O O O O O O Si O Si Si O O O O O O Si O Si O O Si Si Si O Si O O O Si Si O O O O O O O O Si O O O Si O Si O O O O O O Si O Si O Si O Si O Si O Si O O O O O O O Hf O O O O O O Hf Hf Hf O Hf O Hf O O Hf O O O O O O O O O O Hf O O Hf O O O O Hf O Hf Hf O O O O Hf O Hf O O Hf O O O Hf Hf O O Hf Hf Hf Hf O Hf Hf O O Hf Th O Mg Mg Th O Mg O O Mg O O O O O Th O O O Th", "tags": "10100011111111100111100011000101010111110011101110101110000000100111000011211211212212221111122212121121122211221111222221211221111121222221222111111111111111111111", "positions_angstrom": [[5.119, 8.052, 11.588], [4.009, 0.845, 5.815], [1.587, 1.963, 14.14], [4.506, 9.771, 5.93], [3.148, 3.468, 6.283], [2.521, 4.906, 6.879], [3.637, 4.784, 9.779], [8.33, 3.077, 8.962], [7.502, 2.261, 12.786], [9.752, 9.981, 12.733], [10.326, 3.766, 15.026], [0.73, 7.903, 13.381], [2.513, 4.278, 10.849], [6.682, 6.239, 13.632], [6.559, 2.576, 16.179], [4.399, 2.02, 8.175], [7.486, 9.611, 6.122], [5.518, 2.573, 9.204], [4.655, 8.574, 14.055], [6.062, 1.64, 10.402], [7.401, 10.103, 11.856], [7.993, 0.663, 5.98], [10.472, 0.589, 6.365], [8.596, 8.468, 5.707], [6.087, 0.207, 11.115], [6.816, 6.198, 10.938], [9.773, 7.464, 6.263], [3.448, 8.718, 5.219], [9.188, 4.302, 8.393], [4.309, 9.058, 12.55], [3.411, 1.947, 6.878], [7.65, 6.22, 12.35], [0.634, 7.739, 5.374], [0.565, 3.153, 13.722], [2.069, 1.305, 7.536], [2.681, 9.12, 12.25], [2.318, 6.534, 12.07], [8.744, 9.133, 11.805], [2.687, 4.994, 12.316], [8.51, 3.078, 10.52], [2.666, 6.396, 6.171], [0.243, 10.16, 8.76], [9.014, 8.872, 10.192], [4.846, 3.781, 9.978], [1.425, 4.496, 13.265], [9.349, 5.873, 6.19], [5.778, 9.795, 9.83], [1.558, 7.922, 11.962], [0.902, 8.099, 10.45], [8.902, 1.745, 8.259], [6.799, 3.16, 8.424], [9.834, 4.478, 6.904], [4.151, 6.138, 10.424], [8.55, 3.222, 12.126], [8.499, 7.618, 12.388], [1.863, 9.152, 7.059], [10.144, 7.732, 7.84], [6.03, 9.548, 5.349], [9.42, 3.087, 6.099], [0.948, 4.583, 7.053], [9.185, 1.55, 6.658], [3.348, 5.159, 8.236], [5.496, 6.974, 10.442], [7.209, 9.273, 7.684], [2.166, 7.961, 5.945], [4.852, 9.889, 17.93], [10.336, 8.657, 9.271], [8.542, 4.863, 12.43], [1.078, 0.036, 7.42], [4.611, 9.432, 7.528], [5.838, 8.989, 8.482], [5.655, 7.423, 8.871], [10.357, 0.852, 20.202], [5.944, 4.122, 16.185], [1.64, 4.338, 23.729], [10.3, 7.818, 20.049], [7.776, 7.748, 19.864], [4.079, 0.829, 23.778], [1.072, 0.679, 18.594], [10.016, 2.573, 18.105], [1.676, 2.591, 21.772], [9.661, 0.384, 15.315], [1.639, 0.838, 23.725], [6.892, 7.832, 23.729], [2.634, 0.805, 19.97], [5.517, 4.332, 22.255], [0.269, 4.334, 22.253], [8.185, 6.081, 23.353], [2.135, 6.454, 18.672], [8.958, 2.542, 19.79], [4.507, 2.905, 18.114], [3.732, 5.991, 19.813], [10.316, 4.351, 20.133], [4.082, 4.331, 23.779], [5.517, 0.83, 22.256], [9.33, 0.834, 23.781], [5.688, 7.863, 16.391], [1.678, 9.582, 21.771], [7.9, 0.856, 19.8], [9.333, 4.333, 23.779], [3.29, 0.062, 15.262], [4.828, 7.882, 20.006], [9.648, 2.586, 21.963], [5.117, 0.88, 20.135], [10.004, 9.689, 18.161], [8.183, 9.58, 23.354], [9.653, 9.586, 21.965], [4.4, 2.58, 21.966], [8.766, 9.536, 19.783], [2.595, 4.345, 19.926], [6.927, 6.083, 21.77], [9.651, 6.083, 21.96], [5.116, 4.346, 20.174], [6.154, 4.323, 18.352], [7.42, 9.459, 18.084], [1.152, 4.429, 18.459], [8.182, 2.583, 23.356], [4.402, 9.58, 21.963], [6.928, 9.577, 21.772], [6.892, 4.335, 23.726], [1.641, 7.831, 23.723], [5.172, 9.776, 15.7], [1.678, 6.079, 21.767], [0.753, 7.888, 18.203], [7.811, 4.209, 19.644], [4.402, 6.08, 21.963], [0.266, 0.836, 22.256], [7.042, 10.049, 15.187], [1.298, 0.889, 16.614], [7.385, 6.064, 18.064], [3.872, 9.765, 19.665], [3.615, 2.586, 19.83], [9.333, 7.831, 23.776], [2.145, 9.298, 18.615], [0.269, 7.832, 22.251], [5.52, 7.83, 22.256], [2.933, 6.08, 23.351], [2.932, 2.582, 23.354], [4.082, 7.83, 23.78], [8.857, 6.002, 19.599], [2.933, 9.579, 23.353], [6.925, 2.581, 21.773], [6.889, 0.831, 23.726], [6.247, 7.721, 18.314], [3.032, 2.249, 16.145], [7.017, 2.447, 17.798], [9.683, 2.259, 16.155], [8.542, 9.787, 16.476], [4.979, 6.109, 14.904], [5.323, 1.527, 15.912], [6.349, 0.727, 18.576], [10.068, 2.719, 12.558], [2.848, 6.625, 15.218], [8.055, 0.805, 13.956], [4.886, 0.047, 12.21], [2.053, 2.51, 18.383], [7.894, 2.288, 15.408], [1.865, 4.402, 16.569], [0.48, 8.086, 16.188], [0.862, 6.083, 15.106], [3.994, 4.854, 13.226], [4.852, 5.98, 18.186], [10.181, 5.976, 18.011], [1.009, 10.072, 14.503]]}, "structure_after_r2SCAN": {"cell_angstrom": [10.5, 10.5, 29.0], "elements": "O O O Si O Si Si Si O O O O O O Si O Si Si O O O O O O Si O Si O O Si Si Si O Si O O O Si Si O O O O O O O O Si O O O Si O Si O O O O O O Si O Si O Si O Si O Si O Si O O O O O O O Hf O O O O O O Hf Hf Hf O Hf O Hf O O Hf O O O O O O O O O O Hf O O Hf O O O O Hf O Hf Hf O O O O Hf O Hf O O Hf O O O Hf Hf O O Hf Hf Hf Hf O Hf Hf O O Hf Th O Mg Mg Th O Mg O O Mg O O O O O Th O O O Th", "tags": "10100011111111100111100011000101010111110011101110101110000000100111000011211211212212221111122212121121122211221111222221211221111121222221222111111111111111111111", "positions_angstrom": [[5.025, 8.096, 11.61], [4.009, 0.845, 5.815], [1.194, 1.916, 13.929], [4.506, 9.771, 5.93], [3.148, 3.468, 6.283], [2.521, 4.906, 6.879], [3.626, 4.814, 9.773], [8.255, 3.1, 8.885], [7.334, 2.667, 12.867], [9.842, 10.05, 12.356], [9.896, 3.697, 14.684], [0.585, 7.979, 13.276], [2.46, 4.257, 10.766], [6.597, 6.395, 13.676], [5.872, 2.698, 16.29], [4.399, 2.02, 8.175], [7.486, 9.611, 6.122], [5.507, 2.642, 9.149], [4.063, 8.722, 13.939], [5.98, 1.685, 10.355], [7.326, 10.327, 11.874], [7.993, 0.663, 5.98], [10.472, 0.589, 6.365], [8.596, 8.468, 5.707], [5.972, 0.268, 11.065], [6.699, 6.256, 10.972], [9.773, 7.464, 6.263], [3.448, 8.718, 5.219], [9.188, 4.302, 8.393], [4.057, 9.136, 12.381], [3.411, 1.947, 6.878], [7.53, 6.399, 12.367], [0.634, 7.739, 5.374], [0.274, 3.149, 13.448], [2.069, 1.305, 7.536], [2.51, 9.129, 11.865], [2.074, 6.515, 11.982], [8.63, 9.29, 11.651], [2.524, 4.996, 12.228], [8.12, 3.289, 10.441], [2.666, 6.396, 6.171], [0.243, 10.16, 8.76], [8.817, 8.978, 10.046], [4.905, 3.891, 9.928], [1.289, 4.435, 13.183], [9.349, 5.873, 6.19], [5.79, 9.779, 9.836], [1.373, 7.942, 11.839], [0.647, 8.002, 10.379], [8.902, 1.745, 8.259], [6.758, 3.126, 8.254], [9.834, 4.478, 6.904], [4.034, 6.209, 10.419], [8.375, 3.476, 12.019], [8.322, 7.836, 12.347], [1.863, 9.152, 7.059], [10.144, 7.732, 7.84], [6.03, 9.548, 5.349], [9.42, 3.087, 6.099], [0.948, 4.583, 7.053], [9.185, 1.55, 6.658], [3.348, 5.159, 8.236], [5.397, 7.021, 10.441], [7.209, 9.273, 7.684], [2.166, 7.961, 5.945], [3.921, 9.857, 17.914], [10.202, 8.688, 9.221], [8.535, 5.108, 12.378], [1.078, 0.036, 7.42], [4.611, 9.432, 7.528], [5.838, 8.989, 8.482], [5.655, 7.423, 8.871], [9.27, 1.068, 19.986], [5.224, 4.205, 16.107], [0.414, 4.569, 23.573], [9.222, 8.073, 19.871], [6.7, 8.037, 19.722], [2.853, 1.06, 23.623], [0.068, 0.904, 18.448], [9.098, 2.831, 17.921], [0.449, 2.822, 21.616], [8.924, 0.406, 14.949], [0.413, 1.069, 23.57], [5.665, 8.063, 23.574], [1.566, 1.024, 19.856], [4.29, 4.563, 22.1], [-0.958, 4.565, 22.098], [6.958, 6.312, 23.198], [1.12, 6.711, 18.536], [7.838, 2.773, 19.512], [3.581, 3.128, 17.978], [2.675, 6.213, 19.645], [9.224, 4.56, 19.975], [2.855, 4.562, 23.624], [4.29, 1.061, 22.101], [8.103, 1.065, 23.626], [4.967, 8.012, 16.259], [0.451, 9.813, 21.616], [6.827, 1.042, 19.719], [8.106, 4.564, 23.623], [2.595, 0.218, 15.357], [3.718, 8.079, 19.936], [8.422, 2.816, 21.808], [4.017, 1.099, 19.958], [9.032, 9.903, 17.88], [6.957, 9.812, 23.199], [8.427, 9.817, 21.81], [3.174, 2.812, 21.81], [7.76, 9.789, 19.544], [1.524, 4.559, 19.78], [5.7, 6.314, 21.614], [8.425, 6.314, 21.804], [4.022, 4.562, 20.029], [5.185, 4.61, 18.303], [6.459, 9.738, 17.846], [0.083, 4.597, 18.338], [6.956, 2.814, 23.2], [3.175, 9.811, 21.808], [5.701, 9.808, 21.617], [5.665, 4.566, 23.57], [0.415, 8.062, 23.567], [4.469, 9.895, 15.625], [0.451, 6.31, 21.611], [-0.242, 8.071, 17.995], [6.751, 4.509, 19.653], [3.175, 6.311, 21.807], [-0.961, 1.067, 22.1], [6.239, 10.242, 14.921], [0.386, 1.17, 16.428], [6.397, 6.293, 17.957], [2.786, 9.949, 19.562], [2.585, 2.806, 19.67], [8.107, 8.062, 23.62], [1.106, 9.532, 18.474], [-0.958, 8.063, 22.095], [4.293, 8.061, 22.1], [1.706, 6.311, 23.196], [1.705, 2.813, 23.199], [2.855, 8.061, 23.624], [7.84, 6.272, 19.464], [1.706, 9.81, 23.198], [5.699, 2.812, 21.618], [5.662, 1.062, 23.57], [5.214, 7.999, 18.245], [2.26, 2.391, 16.096], [6.234, 2.745, 17.928], [9.131, 2.328, 15.892], [7.673, 10.085, 16.263], [4.663, 6.248, 14.718], [4.693, 1.552, 16.216], [5.294, 0.927, 18.425], [9.906, 2.87, 12.145], [2.489, 6.41, 15.043], [7.317, 1.046, 13.868], [4.719, 0.106, 12.099], [1.109, 2.7, 18.22], [7.204, 2.276, 15.574], [0.964, 4.639, 16.538], [-0.095, 8.138, 15.983], [0.443, 6.125, 14.883], [3.873, 4.886, 13.079], [3.889, 6.24, 18.08], [9.167, 6.206, 17.901], [0.406, 10.12, 14.39]]}, "run_times": ["melt and quench of 2 cells with the learned potential PET-MAD, 64 runs (164 atoms): 2,047 to 6,307 s each on 4 vCPUs (AMD EPYC, Intel Xeon).", "r²SCAN relaxation, 128 runs (164 atoms): 174 to 1,179 s each on 16 vCPUs (AMD EPYC, Intel Xeon).", "HSE06 single point, 4 runs (164 atoms): 700 to 747 s each on 16 vCPUs (AMD EPYC)."]}